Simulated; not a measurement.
{"formula": "CuGa3As2Se2", "space_group": "P-4m2", "property": "point defect", "of": {"defect": "Ga vacancy", "site": ["Ga", "1d", 0, 0, 0.5]}, "method": {"name": "HSE06 supercell at one k-point, with the atoms held where r²SCAN left them after a search in PBEsol, and corrected for its size", "program": "VASP 6.6.1, with our DFT code for the band gap and the permittivities, and pydefect 0.10.1 for the correction", "known_error": "This sort of defect wasn't checked systematically, but donors' levels deeper than 0.1 eV were 0.3 eV from measured ones on average, and anion vacancies' 0.5 eV."}, "notes": ["At a charge of −1 or above, the vacancy's holes can bond the anions around it in many ways. So further starting structures brought those anions together, or moved one towards the empty site. The most promising new structures, if any, were also relaxed in r²SCAN, and count where it finds them clearly lower. A still lower one isn't ruled out.", "The remaining notes are on the crystal's structure and ground state.", "r²SCAN puts Cu's and Ag's filled d levels too high, so such a compound's gap is typically 0.6 to 1.1 eV too narrow, and can close."], "caution": "Some of these results are doubtful; see the notes after them.", "structure": {"cell": {"a": 3.976, "c": 11.282}, "sites": [["Cu", "1a", 0, 0, 0], ["Ga", "1d", 0, 0, 0.5], ["Ga", "2f", 0.5, 0.5, 0.2484], ["As", "2g", 0, 0.5, 0.3737], ["Se", "2g", 0, 0.5, 0.8801]], "relaxed_in": "r²SCAN", "starting_structure": "a calculated one, made by putting other elements into a structure from the Materials Project or the Crystallography Open Database and relaxing it with the learned potential PET-OMat"}, "values": {"host_band_gap_eV": 0.97}, "ground_state": {"method": "r²SCAN", "program": "our DFT code", "energy_above_hull_meV_per_atom": 9, "magnetic_order": "none"}, "notes_on_the_results": {"notes": ["Charges from +1 to −3 were calculated, in a supercell of 64 atoms whose images lie 11.2 Å apart. There, at one mean-value k-point, away from Γ, VASP relaxed 13 defect structures with PBEsol, and then, with r²SCAN, the best at each charge that the defect held. A relaxation stops, often at its first step in the second functional, once it is predicted to gain under 4 meV more in the first or 8 meV in the second, and that gain is counted. One that runs out of steps may have up to 50 meV left. The size correction (after Kumagai and Oba) uses a static permittivity of 11.5 to 12.3 by axis, from our DFT code's perturbation theory with r²SCAN. That functional gives this crystal a direct gap of only 0.30 eV, so the permittivity is a rough one, from a coarse k-mesh that avoids the points of high symmetry. Of two sites it is on the one that is lowest at a charge of −3, by 0.15 eV in PBEsol. Its other charges were started only there, and on another site its levels may differ.", "VASP then ran HSE06 on three of the defect's structures and on the perfect cell, with the atoms held. Those are the states that were stable in r²SCAN or might become so, and the hybrid hasn't tested any other charge. The valence-band top is the perfect cell's highest level, moved by r²SCAN's step from its k-point to the true top, and the gap of 1.0 eV is HSE06's by our DFT code.", "As the Fermi level rises through the gap, the defect's charge seems to go from +1 to −3. (+1/−3) isn't settled: at a charge of −2, no state was found that holds its hole, but with a calculated band mass of 0.53 free-electron masses that would be bound too tightly for a hydrogen-like model. Whatever that state's energy, the charges −1 and −3 cross 0.15 eV above the valence-band top and 0.82 eV below the conduction-band bottom. The charge of +1 may not be stable at all, since the state at a charge of −2 may lie lower.", "Counting from the valence-band top, the study from r²SCAN's energies, in the same gap, has (+1/−3) unsettled at 0.29 eV. Not all of that study's levels are settled.", "At a charge of −3, its 4 nearest As (at first 2.45 Å away) move about 0.25 Å inwards. At a charge of +1, one As atom nearby moves 2.3 Å, into the empty site, and then has 3 As at 2.47 to 2.50 Å.", "These further numbers aren't settled. By HSE06's own states, at +1, −1 and −3, (+1/−3) lies 0.36 eV above the valence-band top.", "At a charge of +1 it has in effect become As on Ga's site beside a vacancy of As. No barrier to that change was calculated, so a plain vacancy may persist, with other levels. Only the nearest neighbours are listed, so longer bonds may be left out.", "The study in r²SCAN has these doubts, which the hybrid hasn't tested. With the Fermi level at the conduction-band bottom, Cu on Ga's site and a distant vacancy of Cu together cost 1.2 eV less, so there this vacancy may turn into such a pair."]}, "run_times": {"this_property": ["Our DFT code, r²SCAN single point (8 atoms, 50 k-points): 9 s on 4 vCPUs (AMD EPYC).", "Our DFT code, HSE06 single point with band energies, 2 runs (8 atoms, 147 k-points): 71 s (bands at 2 k-points) and 2.4 min (bands at 5 k-points) on 16 vCPUs (AMD EPYC).", "Our DFT code, HSE06 single point (8 atoms, 147 k-points): 47 s on 16 vCPUs (AMD EPYC).", "Our DFT code, r²SCAN single point with band energies (8 atoms, 150 k-points, bands at 4 k-points): 14 s on 4 vCPUs (AMD EPYC).", "Our DFT code, r²SCAN DFPT permittivity and Born charges with their ground state (8 atoms, 50 k-points): 4.5 min on 4 vCPUs (AMD EPYC).", "Our DFT code, r²SCAN DFPT Γ-point phonons with their ground state (8 atoms, 50 k-points): 24 min on 4 vCPUs (AMD EPYC).", "pydefect, finite-size charge corrections, 17 runs: 2 to 3 s each on 4 vCPUs, summing to 37 s.", "Its runs, timed or not, include those on the perfect crystal, and the semilocal search for the defect's structures."]}}